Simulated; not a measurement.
{"formula": "FeCuSb2", "space_group": "P-3m1", "property": "relaxed structure and formation energy", "method": {"name": "r²SCAN", "program": "dft", "known_error": "On magnetic metals in our tests, it missed measured formation enthalpies by 0.08 eV per atom and volumes by 2% on average. Its competing phases and elements may have used any of our builds. Put on one zero, their energies agreed within 0.13 meV per atom in nine of ten, but about one magnetic run in fifty ended in another state."}, "notes": ["A learned potential took the relaxation's first steps, and DFT finished it. No distortion of lower symmetry was looked for, except any that an order of spins or orbitals brings, so the crystal may be unstable against one.", "The values with spin–orbit coupling rest on a further run, with no atom moved and the spins started along c. All the others leave it out.", "The hull is built from a list of measured and predicted phases of these elements, in the same method. Most of those were relaxed by a learned potential and then loosely by DFT, which in a few left the potential's cell as it was.", "In our tests the cohesive energies of 22 transition metals missed by 0.4 eV per atom on average, and a compound carries its elements' errors in proportion.", "The states at the Fermi level are averaged over about 0.1 eV.", "The formation energy is relative to ferromagnetic bcc Fe, fcc Cu and rhombohedral Sb.", "Our list of phases has no other structure of this formula, so none was compared.", "r²SCAN puts the magnetic metals Cr, Fe and Co too low in energy beside many of their compounds, so one that has been made can seem unstable, most of all where that element is among its competing phases. In our tests, the formation energies of CoSb, Co₂P, Zr₂Co, HfCo₂, FeGe, FeSi and Cr₃Si lay about 0.1 to 0.2 eV per atom above measured ones, but those of Pt's alloys with Cr or Fe (CrPt₃, FePt, FePt₃ and Fe₃Pt) lay about as far below.", "r²SCAN can give a metal moments that are too large, or that the real one lacks, and can choose the wrong order."], "caution": "Some of these results are doubtful; see the notes after them.", "structure": {"cell": {"a": 4.151, "c": 5.18}, "sites": [["Fe", "1a", 0, 0, 0], ["Cu", "1b", 0, 0, 0.5], ["Sb", "2d", "1/3", "2/3", 0.2342]], "relaxed_in": "r²SCAN", "before_relaxation": {"source": "a calculated one from the Alexandria database", "space_group": "P-3m1", "cell": {"a": 4.022, "c": 5.213}, "sites": [["Fe", "1a", 0, 0, 0], ["Cu", "1b", 0, 0, 0.5], ["Sb", "2d", "1/3", "2/3", 0.2211]]}}, "values": {"formation_energy_eV_per_atom": 0.09, "energy_above_hull_meV_per_atom": 90, "cohesive_energy_eV_per_atom": 3.32, "band_gap_eV": 0.0, "states_at_fermi_level_per_eV_per_atom": 0.51, "unenhanced_sommerfeld_coefficient_mJ_per_K2_per_mol_of_atoms": 1.2, "density_g_per_cm3": 7.8, "volume_Å3_per_atom": 19.32, "magnetic_order": "antiferromagnetic", "kind_of_order_is_decided_in_this_method": true, "net_moment_μB_per_formula_unit": 0.0, "formation_energy_with_spin_orbit_eV_per_atom": 0.092, "band_gap_with_spin_orbit_eV": 0.0, "states_at_fermi_level_with_spin_orbit_per_eV_per_atom": 0.51, "dimensions_of_bonding": 3, "is_polar": false, "nearest_neighbours_Å": {"Fe–Cu": 2.59, "Fe–Sb": 2.69}, "neighbours": {"Fe": "2 Cu at 2.59 Å and 6 Sb at 2.69 Å", "Cu": "2 Fe at 2.59 Å and 6 Sb at 2.76 Å", "Sb": "3 Fe at 2.69 Å and 3 Cu at 2.76 Å"}, "shortest_distances_of_other_pairs_Å": {"Sb–Sb": 3.41}, "lowest_mixture_of_other_formulas": [{"formula": "Sb", "share_of_atoms": 0.5}, {"formula": "Cu", "share_of_atoms": 0.25}, {"formula": "Fe", "share_of_atoms": 0.25}], "energy_above_that_mixture_meV_per_atom": 90}, "notes_on_the_results": {"notes": ["The relaxed crystal is itself among the listed phases, one built by analogy.", "In its magnetic order, a distortion strains the crystal by up to 0.7% and shifts atoms by up to 0.02 Å, which is averaged out in the structure that is given."]}, "run_times": {"relaxation_and_ground_state": ["The learned potential PET-OMat, first guess at the structure, which DFT may not use (4 atoms): 7 s on 4 vCPUs (Intel Xeon).", "r²SCAN single point, 6 runs: from 6 s (4 atoms, 144 k-points, spin-polarised) to 20 s (8 atoms, 400 k-points, spin-polarised, light settings) on 4 vCPUs (AMD EPYC), summing to 62 s.", "r²SCAN single point, 6 runs (spin-polarised): from 11 s (8 atoms, 432 k-points, light settings) to 43 s (16 atoms, 288 k-points, light settings) on 16 vCPUs, summing to 2.3 min.", "r²SCAN relaxation (4 atoms, 486 k-points, spin-polarised, 6 steps): 20 s on 4 vCPUs (AMD EPYC).", "r²SCAN relaxation, 3 runs (spin-polarised): from 20 s (8 atoms, 270 k-points, 5 steps) to 30 s (8 atoms, 576 k-points, 5 steps) on 16 vCPUs, summing to 78 s.", "r²SCAN single point with band energies (8 atoms, 576 k-points, bands at 418 k-points, spin-polarised): 35 s on 16 vCPUs (AMD EPYC).", "r²SCAN single point with density of states (8 atoms, 135 k-points, 1,080-point k-mesh for the density of states, spin-polarised): 17 s on 16 vCPUs (AMD EPYC).", "r²SCAN+SOC single point with density of states (8 atoms, 135 k-points, 1,080-point k-mesh for the density of states): 52 s on 16 vCPUs (AMD EPYC).", "Together these used 92 vCPU-minutes."]}}